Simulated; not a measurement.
{"material": "amorphous In₉₀Si₁₀ oxide", "nominal_atomic_percent": {"In": 35.29, "O": 60.78, "Si": 3.92}, "how_its_cells_were_made": "The learned potential PET-MAD-S 1.6 cooled 6 melts of about 102 atoms (starting temperature 3300 to 3700 K) at 74 to 220 K/ps, with its pressure corrected to DFT's, to 45% of their starting temperature, and then to 300 K in a few ps. VASP, in r²SCAN+rVV10 without spin, then relaxed each glass's atoms and volume at 0 K. Springs kept the hot anions from pairing. So fast a quench leaves more disorder than a real glass has, and the composition may really crystallise or unmix.", "cell": "Number 5 of 6. One cell's values scatter about the glass's.", "atoms_in_the_cell": {"In": 36, "O": 62, "Si": 4}, "structure": {"method": "A learned potential's quench, last relaxed in r²SCAN+rVV10 by our DFT code.", "cubic_cell_side_angstrom": 11.043, "positions_angstrom": {"In": [[2.77, 9.72, 8.67], [8.1, 5.03, 5.05], [3.76, 1.59, 3.27], [5.37, 7.39, 10.58], [8.61, 6.95, 9.51], [3.32, 0.51, 6.08], [8.49, 1.31, 6.58], [5.45, 4.19, 3.0], [2.99, 9.23, 4.05], [10.27, 2.87, 2.18], [7.83, 1.3, 0.66], [0.09, 10.51, 3.19], [2.16, 2.45, 8.5], [5.39, 8.17, 7.51], [5.78, 7.4, 2.62], [3.97, 6.25, 5.01], [8.11, 5.22, 1.32], [2.99, 6.08, 8.86], [2.17, 8.21, 0.81], [10.78, 5.1, 7.47], [0.28, 5.6, 0.19], [5.34, 1.27, 8.87], [4.99, 3.61, 10.84], [8.57, 8.74, 1.03], [10.8, 10.59, 10.56], [6.12, 9.84, 4.93], [2.38, 4.85, 2.38], [0.67, 2.99, 5.28], [10.02, 2.7, 9.67], [4.85, 4.02, 6.97], [2.05, 1.9, 0.71], [7.87, 10.17, 9.14], [10.88, 6.13, 3.79], [4.95, 10.66, 0.53], [9.15, 8.43, 6.53], [0.29, 10.8, 6.55]], "O": [[7.28, 8.95, 3.21], [9.07, 3.1, 0.48], [3.38, 0.48, 1.57], [8.41, 1.61, 2.68], [10.96, 7.5, 5.46], [9.5, 6.79, 7.72], [9.47, 10.35, 7.41], [8.37, 7.21, 4.97], [1.47, 10.48, 4.87], [1.17, 8.93, 7.31], [0.98, 3.78, 1.1], [4.52, 10.55, 9.56], [6.93, 5.64, 3.37], [7.03, 0.55, 7.92], [7.04, 8.98, 6.56], [5.87, 2.07, 3.29], [7.32, 0.48, 4.91], [1.39, 4.67, 4.19], [7.09, 10.26, 0.38], [4.64, 4.28, 4.94], [2.42, 7.58, 5.24], [7.01, 4.78, 6.9], [0.65, 1.41, 2.43], [5.99, 3.37, 8.78], [4.37, 10.86, 4.29], [10.12, 4.73, 5.52], [1.11, 6.49, 2.02], [1.62, 9.72, 10.45], [1.91, 0.47, 7.72], [3.1, 4.23, 8.05], [4.43, 5.57, 10.43], [3.69, 3.29, 1.93], [9.34, 8.96, 10.06], [0.53, 3.08, 7.36], [1.76, 6.77, 10.42], [6.43, 4.07, 1.18], [1.67, 9.23, 2.5], [3.93, 7.96, 9.08], [4.87, 8.17, 4.34], [0.69, 1.53, 10.14], [7.82, 2.91, 4.97], [3.41, 2.36, 10.18], [4.12, 5.99, 2.84], [10.35, 1.34, 5.52], [9.54, 9.58, 4.49], [4.08, 9.72, 6.82], [1.46, 6.32, 7.32], [4.59, 6.3, 7.0], [4.28, 1.94, 7.22], [9.45, 6.47, 0.3], [9.52, 7.63, 2.67], [10.83, 4.6, 9.48], [9.1, 0.75, 10.02], [4.4, 8.55, 1.09], [2.55, 2.06, 4.87], [8.63, 3.03, 8.05], [7.72, 5.09, 9.56], [6.98, 7.18, 0.92], [9.99, 10.29, 1.43], [9.55, 4.7, 2.84], [6.81, 8.14, 9.18], [5.9, 1.58, 10.97]], "Si": [[7.35, 1.77, 3.92], [1.25, 7.61, 6.37], [7.41, 4.11, 8.34], [8.69, 8.35, 3.84]]}}, "density": {"method": "The volume that VASP's r²SCAN+rVV10 gave after the learned potential's quench.", "known_error": "It was 4% from the measured density (root mean square) in 45 oxide glasses and dense films.", "g_per_cm3": 6.46}, "thermal_conductivity": {"method": "Calculated by the harmonic theory of Allen and Feldman, in r²SCAN+rVV10 without spin, by our plane-wave PAW DFT code. That relaxed the cell's atoms again at its volume, to 0.003 eV/Å, and found its force constants by perturbation theory, at 500 eV and Γ. They were interpolated to 4×4×4 wavevectors, with the long-ranged forces of the Born charges. A mode's diffusivity sums its couplings to the others by the heat flux, and we gave that sum's delta function a Gaussian's standard deviation of 0.98 meV, which is four spacings of the lower half of the modes. The modes have Bose–Einstein statistics, and the structure is frozen at every temperature. Anharmonicity, the long free paths of sound waves, any electrons' heat and a film's interfaces are left out.", "known_error": "It usually reads low, and it failed its check on films. For about 55 bulk oxide glasses at room temperature, it gave a median 0.8 of the measured value, and 0.65 to 1.1 for eight in ten. About a quarter of those were measured as diffusivities, which we multiplied by our own heat capacities. For 19 oxide and nitride films the median was 0.8 too, but that range was 0.5 to 1.6, and it predicted the changes between one laboratory's films no better than assuming none. In–Zn and In–Ga–Zn oxides read 0.45 to 0.75, and no oxide of Hf or Zr could be checked. Other temperatures are nearly unchecked, and the cold values can be much lower still, as Si₃N₄'s was at 100 K.", "at_300_k_w_per_m_k": 0.752, "along_x_y_and_z_at_300_k_w_per_m_k": [0.721, 0.807, 0.729], "by_temperature_w_per_m_k": {"100 K": 0.441, "150 K": 0.568, "200 K": 0.654, "250 K": 0.712, "300 K": 0.752, "400 K": 0.8, "500 K": 0.826, "600 K": 0.841}}, "dielectric_response": {"method": "Perturbation theory in r²SCAN+rVV10 by our DFT code, on a shifted 2×2×2 mesh, with the ions' part from the harmonic modes at Γ. One soft mode can dominate that part in a cell.", "known_error": "These weren't themselves checked against measurements. In 356 oxide cells both constants were a median 2% above those of a method in VASP, whose static constant erred by about 25% against measured oxides. That one was 1.6 to 1.8 times too high for five of nine films with much La or Zr, and only 0.4 to 0.6 of the four highest measured constants, those of Nb₂O₅, SrTa₂O₆, LaLuO₃ and a bismuth borate.", "electronic_dielectric_constant": 4.26, "static_dielectric_constant": 15.3, "mean_born_charges_e": {"In": 3.26, "O": -2.1, "Si": 3.19}}, "notes_on_the_results": {"remarks": ["2 of the 6 melts showed Bragg peaks at first, and ended amorphous only when cooled again, faster."]}, "run_times": ["r²SCAN+rVV10 relaxation, perturbation theory with a field and Allen–Feldman sums in our DFT code (102 atoms): 614 s on 16 vCPUs (AMD EPYC)."]}